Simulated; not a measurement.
{"formula": "Mg2MnRuAs2", "space_group": "Ibam", "property": "band gap", "method": {"name": "HSE06, without phonons or spin–orbit coupling", "program": "dft", "known_error": "In our tests HSE06 closed several narrow gaps, of up to 0.3 eV, and an optical one of 0.75 eV. A zero can also be false where the real crystal has a lower symmetry."}, "notes": ["The run keeps the crystal's symmetry, so it could miss a gap that needs orbitals or charges to order.", "The remaining notes are on the crystal's structure and ground state.", "r²SCAN can give a metal moments that are too large, or that the real one lacks, and can choose the wrong order."], "structure": {"cell": {"a": 5.553, "b": 12.536, "c": 5.856}, "sites": [["Mg", "8j", 0.237, 0.3386, 0], ["Mn", "4a", 0, 0, 0.25], ["Ru", "4b", 0.5, 0, 0.25], ["As", "8j", 0.2467, 0.1245, 0]], "relaxed_in": "r²SCAN", "starting_structure": "a calculated one from the Alexandria database"}, "values": {"band_gap_eV": 0.0}, "ground_state": {"method": "r²SCAN", "program": "dft", "energy_above_hull_meV_per_atom": 109, "band_gap_eV": 0.0, "magnetic_order": "antiferromagnetic"}, "run_times": {"this_property": ["HSE06 single point with band energies (24 atoms, 50 k-points, bands at 10 k-points, spin-polarised): 2.9 min on 32 vCPUs (AMD EPYC).", "HSE06 single point (24 atoms, 50 k-points, spin-polarised): 77 s on 32 vCPUs (AMD EPYC).", "Together these used 2.2 vCPU-hours."]}}